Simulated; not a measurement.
{"formula": "InF3", "space_group": "R-3c", "property": "relaxed structure and ground state", "method": {"name": "rev-vdW-DF2", "program": "VASP 6.6.1", "in_general": "The crystal is relaxed with density functional theory in VASP, a plane-wave PAW code, using rev-vdW-DF2, a nonlocal van der Waals functional, with spin. DFT starts from a learned potential's guess (PET-MAD or PET-OMat) where that lies near the starting structure, and from the starting structure too where the guess goes far. A few collinear magnetic orders are tried wherever a moment survives, and the relaxation keeps the starting symmetry unless such an order lowers it. All this is at 0 K, for perfectly ordered crystals, without zero-point energy, spin–orbit coupling or a Hubbard U. VASP gives the energies, forces and stresses, and our own optimiser moves the atoms and the cell, with the stress corrected for the finite cutoff."}, "structure": {"cell": {"a": 5.25, "c": 14.737}, "sites": [["In", "6b", 0, 0, 0], ["F", "18e", 0.3542, 0, 0.25]], "relaxed_in": "rev-vdW-DF2", "starting_structure": "a measured one from the Crystallography Open Database", "before_relaxation": {"space_group": "R-3c", "cell": {"a": 5.41, "c": 14.377}, "sites": [["In", "6b", 0, 0, 0], ["F", "18e", 0.3916, 0, 0.25]]}}, "values": {"volume_Å3_per_atom": 14.66, "density_g_per_cm3": 4.87, "formation_energy_eV_per_atom": -2.569, "band_gap_eV": 4.09, "least_direct_gap_eV": 4.12, "magnetic_order": "none"}, "measured": ["Measured at an unlisted temperature: a = 5.410 Å and c = 14.377 Å (Hoppe and Kissel, Journal of Fluorine Chemistry 24, 327, 1984; COD 1535574). The relaxed volume is 3.5% smaller. In the measured cell, the relaxed fractional coordinates put every atom within 0.21 Å of its measured place."], "notes_on_the_results": {"notes": ["Relaxed InF₃: space group R-3c, 8 atoms in the primitive cell, 14.66 Å³ per atom, 4.87 g/cm³", "Neighbours: In has 6 F at 2.10 Å [InF₆ octahedron]. F has 2 In at 2.10 Å (137° apart). The shortest In–In distance is 3.90 Å.", "DFT ends in this structure both from the starting structure and from a learned potential's guess.", "Formation energy: −2.569 eV per atom, from tetragonal In (space group I4/mmm) and F₂ molecules.", "Magnetism: no moments survive from a start with parallel spins.", "Band gap (rev-vdW-DF2): 4.09 eV, indirect, from the zone-boundary point k = (0, 0.5, 1) to Γ. The least direct gap is 4.12 eV, at Γ. Here k is in the reciprocal axes of the conventional cell."]}, "run_times": {"this_calculation": ["VASP, rev-vdW-DF2 single point, 3 runs (8 atoms): from 29 s (50 k-points, spin-polarised, light settings) to 56 s (196 k-points) on 16 vCPUs (AMD EPYC), summing to 1.9 min.", "The learned potential PET-OMat, finite-difference Hessian to precondition DFT's relaxation, 2 runs (8 atoms): 11 to 13 s each on 4 vCPUs (AMD EPYC).", "VASP, rev-vdW-DF2 relaxation, 2 runs (8 atoms): 64 s (50 k-points, 3 steps) and 2.2 min (3×3×3 k-mesh, 7 steps) on 16 vCPUs.", "VASP, rev-vdW-DF2 single point with band energies (8 atoms, 108 k-points, bands at 74 k-points): 64 s on 16 vCPUs (AMD EPYC).", "Together these used 1.7 vCPU-hours."]}}